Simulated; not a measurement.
{"formula": "NbAuZn", "space_group": "I4mm", "property": "relaxed structure and formation energy", "method": {"name": "r²SCAN", "program": "our DFT code", "known_error": "On alloys and other crystals with few anions or none in our tests, it missed measured formation enthalpies by 0.05 eV per atom and volumes by 1.5% on average. Its competing phases and elements may have used any of our builds. Put on one zero, their energies agreed within 0.13 meV per atom in nine of ten, but about one magnetic run in fifty ended in another state."}, "notes": ["A learned potential took the relaxation's first steps, and DFT finished it. No distortion of lower symmetry was looked for, except any that an order of spins or orbitals brings, so the crystal may be unstable against one.", "The values with spin–orbit coupling rest on a further run, with no atom moved. All the others leave it out. In our tests on six compounds, our DFT code and VASP differed by 0.01 eV per atom on average in the coupling's effect on the formation energy.", "The hull is built from a list of measured and predicted phases of these elements, in the same method. Most of those were relaxed by a learned potential and then loosely by DFT, which in a few left the potential's cell as it was.", "In our tests the cohesive energies of 22 transition metals missed by 0.4 eV per atom on average, and a compound carries its elements' errors in proportion.", "The states at the Fermi level are averaged over about 0.1 eV.", "The formation energy is relative to bcc Nb, fcc Au and hcp Zn.", "Our list of phases has no other structure of this formula, so none was compared."], "values": {"formation_energy_eV_per_atom": -0.194, "energy_above_hull_meV_per_atom": 22, "cohesive_energy_eV_per_atom": 3.97, "band_gap_eV": 0.0, "states_at_fermi_level_per_eV_per_atom": 0.32, "unenhanced_sommerfeld_coefficient_mJ_per_K2_per_mol_of_atoms": 0.75, "density_g_per_cm3": 12.11, "volume_Å3_per_atom": 16.24, "magnetic_order": "none", "formation_energy_with_spin_orbit_eV_per_atom": -0.209, "band_gap_with_spin_orbit_eV": 0.0, "states_at_fermi_level_with_spin_orbit_per_eV_per_atom": 0.32, "dimensions_of_bonding": 3, "is_polar": true, "nearest_neighbours_Å": {"Au–Zn": 2.73, "Nb–Zn": 2.78}, "neighbours": {"Nb": "4 Zn at 2.78 Å, 4 Nb at 2.92 Å and 4 Au at 2.92 Å [cuboctahedron]", "Au": "4 Zn at 2.73 Å, 4 Au at 2.92 Å and 4 Nb at 2.92 Å [cuboctahedron]", "Zn": "4 Au at 2.73 Å, 4 Nb at 2.78 Å and 4 Zn at 2.92 Å [cuboctahedron]"}, "lowest_mixture_of_other_formulas": [{"formula": "Nb3Au2", "space_group": "I4/mmm", "share_of_atoms": 0.417, "formation_energy_eV_per_atom": -0.193, "structure_is_from": "the Materials Project"}, {"formula": "AuZn", "space_group": "P2_13", "share_of_atoms": 0.333, "formation_energy_eV_per_atom": -0.232, "structure_is_by_analogy": true}, {"formula": "NbZn2", "space_group": "P6_3/mmc", "share_of_atoms": 0.25, "formation_energy_eV_per_atom": -0.232, "structure_is_from": "the Materials Project"}], "energy_above_that_mixture_meV_per_atom": 22}, "structure": {"cell": {"a": 2.921, "c": 11.415}, "sites": [["Nb", "2a", 0, 0, 0], ["Au", "2a", 0, 0, 0.3189], ["Zn", "2a", 0, 0, 0.6625]], "relaxed_in": "r²SCAN", "before_relaxation": {"source": "a calculated one from the Alexandria database", "space_group": "I4mm", "cell": {"a": 2.954, "c": 11.49}, "sites": [["Nb", "2a", 0, 0, 0], ["Au", "2a", 0, 0, 0.3205], ["Zn", "2a", 0, 0, 0.6621]]}}, "notes_on_the_results": {"notes": ["The AuZn in the mixture lies 10 meV per atom below a measured form, which is in space group Pm-3m (COD 1510322).", "No lower state came from starting with parallel or opposed spins."]}, "run_times": {"relaxation_and_ground_state": ["The learned potential PET-MAD, first guess at the structure, which DFT may not use (3 atoms): 15 s on 4 vCPUs (Intel Xeon).", "Our DFT code, r²SCAN single point, 10 runs: from 5 s (3 atoms, 800 k-points, light settings) to 20 s (6 atoms, 400 k-points, spin-polarised, light settings) on 4 vCPUs (AMD EPYC), summing to 97 s.", "Our DFT code, r²SCAN relaxation (3 atoms, 800 k-points, 6 steps): 12 s on 4 vCPUs (AMD EPYC).", "Our DFT code, r²SCAN relaxation (3 atoms, 4,096 k-points, 5 steps): 11 s on 16 vCPUs (AMD EPYC).", "Our DFT code, r²SCAN single point with band energies (3 atoms, 1,125 k-points, bands at 351 k-points): 12 s on 4 vCPUs (AMD EPYC).", "Our DFT code, r²SCAN single point with density of states (3 atoms, 3,087 k-points): 15 s on 4 vCPUs (AMD EPYC).", "Our DFT code, r²SCAN+SOC single point with density of states (3 atoms, 3,087 k-points): 15 s on 16 vCPUs (AMD EPYC).", "Together these used 17 vCPU-minutes."]}}